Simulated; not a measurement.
{"formula": "Ca2PdF6", "space_group": "P4_2/mnm", "property": "altermagnetism and spin splitting", "method": {"name": "r²SCAN", "program": "dft", "known_error": "Its classing of a given order agreed with a second analysis for all 137 antiferromagnets in our tests, so it is as sure as the calculated order and structure."}, "notes": ["In the calculated order, spins are opposed in half of the Pd–Pd pairs at 5.11 Å and in half at 6.38 Å. The real crystal's pattern can be another.", "The remaining notes are on the crystal's structure and ground state.", "r²SCAN can choose the wrong magnetic order, or give one to a crystal that really has none."], "caution": "The crystal's structure or ground state is in some doubt; see the notes after the results.", "values": {"is_altermagnet": false, "largest_spin_moment_within_a_sphere_μB": 1.45, "best_other_order_less_best_altermagnet_meV_per_magnetic_atom": -1.3}, "structure": {"cell": {"a": 5.111, "c": 10.52}, "sites": [["Ca", "4e", 0, 0, 0.334], ["Pd", "2a", 0, 0, 0], ["F", "4f", 0.3013, 0.3013, 0], ["F", "8j", 0.3096, 0.3096, 0.337]], "relaxed_in": "r²SCAN", "starting_structure": "a calculated one from the Alexandria database"}, "ground_state": {"method": "r²SCAN", "program": "dft", "energy_above_hull_meV_per_atom": 69, "magnetic_order": "antiferromagnetic"}, "notes_on_the_results": {"notes": ["It isn't an altermagnet, since a translation takes one spin's atoms to the other's, which makes the two spins' bands the same at every k-point. Of the orders that were searched, the best altermagnet lies 1.3 meV per Pd higher.", "The remaining notes are on the crystal's structure and ground state.", "Another structure of this formula, one built by analogy with a form of Ba₂PdF₆, in space group Cmce, lies 59 meV per atom below the crystal.", "Without a U, the gap in r²SCAN of a compound with moments on an open d shell can be several times too narrow."]}}